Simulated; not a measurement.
{"formula": "TcP3", "space_group": "Pnma", "property": "band gap", "method": {"name": "HSE06, without phonons or spin–orbit coupling, but for the values that name the coupling", "program": "dft"}, "notes": ["Coordinates of k are in the reciprocal axes of the conventional cell."], "caution": "The crystal's structure or ground state is in some doubt; see the notes after the results.", "structure": {"cell": {"a": 15.386, "b": 3.118, "c": 5.14}, "sites": [["Tc", "4c", 0.1504, 0.25, 0.1501], ["P", "4c", 0.0127, 0.25, 0.3531], ["P", "4c", 0.2934, 0.25, 0.9788], ["P", "4c", 0.3817, 0.25, 0.322]], "relaxed_in": "r²SCAN", "starting_structure": "a calculated one from the Materials Project"}, "values": {"band_gap_eV": 0.94, "gap_type": "direct", "valence_top_at": "Γ", "conduction_bottom_at": "Γ", "least_direct_gap_eV": 0.94, "band_gap_with_spin_orbit_eV": 0.91}, "ground_state": {"method": "r²SCAN", "program": "dft", "energy_above_hull_meV_per_atom": 0, "band_gap_eV": 0.51, "magnetic_order": "none"}, "notes_on_the_results": {"notes": ["The valence bands are as high at a point near k = (0, 0.08, 0), to within 0.01 eV.", "The gap with spin–orbit coupling is HSE06's, less the 0.03 eV that the coupling takes from the gap in r²SCAN on this structure.", "The remaining notes are on the crystal's structure and ground state.", "Learned potentials relaxed some other structures of this formula and put them higher, and DFT didn't calculate them, so one may still be lower."], "on_the_method": {"known_error": "In our tests on 27 semiconductors to which it gave under 1 eV, HSE06 missed the measured gap by 0.2 eV on average."}}, "run_times": {"this_property": ["HSE06 single point with band energies (16 atoms, 70 k-points, bands at 6 k-points): 67 s on 16 vCPUs (Intel Xeon).", "r²SCAN+SOC single point with band energies (16 atoms, 60 k-points, with a search for the band edges over many further k-points): 16 s on 16 vCPUs (AMD EPYC).", "Together these used 22 vCPU-minutes.", "Of these, the runs added for a study of the band edges with spin–orbit coupling (methods run: r²SCAN+SOC) used 4.3 vCPU-minutes.", "A calculation may also rest on runs that weren't added for it."]}}